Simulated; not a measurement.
{"formula": "Ag5IO6", "space_group": "R-3c", "property": "each d shell's own U and V, and the gap and moments with them", "method": {"name": "linear response for U and V in r²SCAN, starting from the crystal as relaxed in r²SCAN", "program": "dft", "settings": {"element": "Ag"}, "run_in": "r²SCAN+U+V", "as_run": ["Linear response in the DFT code, in r²SCAN, gives this crystal no U. Ag has a full d shell, with every orbital at least 96% filled, and a full shell barely responds to a shift of its levels, so that a U from it would mean nothing."], "in_general": "U, the repulsion within a d shell, and V, that with the ligands' p shells, come from their occupations' response to shifted levels, self-consistently in r²SCAN, on the ground state's structure and magnetic order. A U belongs to its functional and orbitals, here the 2+ ions'. Gaps missed measured ones by 0.4 eV on average in chlorides, bromides and chalcogenides, and 1 in oxides. MnF₂'s is over 3 eV too narrow. The DFT code calculates the states, their responses and each U and V. Our own scripts take means, gaps and orbitals' shares from its outputs, and the middle of any V that it gives only as a range."}, "structure": {"cell": {"a": 5.9, "c": 32.557}, "sites": [["Ag", "12c", 0, 0, 0.1486], ["Ag", "18e", 0.2962, 0, 0.25], ["I", "6b", 0, 0, 0], ["O", "36f", 0.051, 0.2873, 0.4666]], "relaxed_in": "r²SCAN", "starting_structure": "a measured one from the Crystallography Open Database"}, "values": {"mean_U_by_linear_response_in_r²SCAN_in_eV": null, "mean_V_to_the_ligands_by_linear_response_in_r²SCAN_in_eV": null, "band_gap_by_r²SCAN+U+V_in_eV": null, "band_gap_by_r²SCAN+U_with_its_own_U_and_no_V_in_eV": null, "largest_moment_of_an_atom_by_r²SCAN+U+V_in_μB": null}, "notes_on_the_results": {"notes": ["Linear response in the DFT code, in r²SCAN, gives this crystal no U. Ag has a full d shell, with every orbital at least 96% filled, and a full shell barely responds to a shift of its levels, so that a U from it would mean nothing."]}, "run_times": {"this_calculation": ["r²SCAN+U+V ground state (24 atoms, 4 k-points): 2 s on 32 vCPUs (AMD EPYC)."]}}